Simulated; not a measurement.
{"formula": "Zr3Cu4Si4", "space_group": "Immm", "property": "phonon-limited electrical resistivity", "method": {"name": "Harmonic phonons and their coupling to the electrons by linear response in r²SCAN, without spin–orbit coupling, and then the Boltzmann equation, whose result our own script scales to the converged plasma energy", "program": "dft", "known_error": "In our tests it gave 0.35 to 1.6 times the measured resistivities of 37 compounds, and typically 0.85 times."}, "notes": ["The mesh of phonons stands for a supercell 12 Å wide. The electrons' smearing of 0.4 eV, with which the phonons were calculated, can hide a weak charge-density wave.", "The resistivity that is given without an axis is the inverse of the conductivity's mean over directions, the mean free path is a mean too, and the plasma energy a root mean square.", "In our tests on 20 superconductors, λ in r²SCAN was typically 1.5 times the value inferred from experiment."], "caution": "Some of these results are doubtful; see the notes after them.", "structure": {"cell": {"a": 3.926, "b": 6.375, "c": 13.059}, "sites": [["Zr", "2a", 0, 0, 0], ["Zr", "4j", 0.5, 0, 0.3749], ["Cu", "8l", 0, 0.3083, 0.3304], ["Si", "4h", 0, 0.1906, 0.5], ["Si", "4i", 0, 0, 0.2156]], "relaxed_in": "r²SCAN", "starting_structure": "a calculated one from the Materials Project"}, "values": {"resistivity_300K_microohm_cm": 46, "resistivity_by_axis_300K_microohm_cm": {"a": 51, "b": 36, "c": 58}, "resistivity_rise_300K_percent_per_K": 0.37, "resistivity_77K_microohm_cm": 7.3, "resistivity_of_8nm_wire_along_best_of_three_axes_300K_microohm_cm": 51, "current_weighted_mean_free_path_300K_nm": 4.6, "drude_lifetime_300K_fs": 8.8, "electronic_thermal_conductivity_by_wiedemann_franz_300K_W_per_m_K": 16, "plasma_energy_eV": 3.5, "root_mean_square_fermi_speed_1e6_m_per_s": 0.4, "states_of_both_spins_at_fermi_level_per_eV_per_atom": 0.44, "electron_phonon_coupling_lambda": 0.46, "transport_electron_phonon_coupling": 0.5, "phonon_energy_below_which_half_of_the_transport_coupling_lies_meV": 17}, "ground_state": {"method": "r²SCAN", "program": "dft", "energy_above_hull_meV_per_atom": 0, "magnetic_order": "none"}, "notes_on_the_results": {"notes": ["In μΩ cm, the resistivity is 1207 times the transport coupling, λ_tr, over the square of the plasma energy in eV, times 0.94 for how fully 300 K excites the phonons, and times 0.98 for the rest: the current favours the states that scatter least, and the bands change within kT of the Fermi level. The rise with temperature and the value at 77 K are by Ziman's formula, which at 77 K lay 10 to 80% above the full Boltzmann equation in our tests.", "The wire is a square one along b, the best of three directions at right angles, whose walls scatter every electron diffusely.", "The mean free path isn't scaled to the converged plasma energy, and its convergence with the mesh for the Fermi surface wasn't checked. With an eighth of the points on the mesh for the Fermi surface, the resistivity comes out within 1%, and the wire's differs by 1%. The full mesh's density of states is within 3% of the converged one. The phonons' own mesh wasn't refined. The phonons were calculated directly at none of the wavevectors that would double the primitive cell, so an instability there could be missed."]}, "run_times": {"this_property": ["r²SCAN single point, 2 runs (11 atoms): 5 s (72 k-points) and 24 s (512 k-points) on 4 vCPUs (AMD EPYC).", "r²SCAN relaxation (11 atoms, 240 k-points, 2 steps): 23 s on 16 vCPUs (Intel Xeon).", "r²SCAN DFPT electron–phonon coupling with its ground state, Boltzmann resistivity and Eliashberg equations (11 atoms, 243 k-points, 9-point q-mesh, 4,608-point fine k- and q-mesh): 69 min on 60 vCPUs (AMD EPYC).", "Together these used 69 vCPU-hours."]}}